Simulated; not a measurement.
{"molecule": "InH2(NiPr2)", "what": "The cross section and rate for the ionisation of (diisopropylamido)dihydridoindium by electrons, with its polarisability, in the gas", "formula": "C6H16InN", "ligands": {"NiPr2": "diisopropylamido"}, "about": "Each species is calculated as one molecule in vacuum, in its lowest form found. Molecules are chosen to fill series, and some have never been made.", "series": ["The ions of MH2(NiPr2), in the gas", "The ions of In(NiPr2)X2, in the gas", "The ions of InH2X, in the gas"], "method": {"structure": "The lowest form found of the neutral, a singlet, from starts that the learned potential OrbMol-v2 proposed. It was relaxed in ωB97X-D3(BJ), in PySCF.", "cross_section": "The binary-encounter-Bethe (BEB) model of Kim and Rudd (Phys. Rev. A 50, 3954), a formula with no fitted constant, on the binding and kinetic energies of Hartree–Fock orbitals from PySCF 2.15.1. Those are in def2-TZVP. The level with the largest share (99%) of the orbital that ωB97X-D3(BJ)'s ion lacks is moved to ωB97M-V's vertical ionisation energy, as is any that lies above that, and the others keep Hartree–Fock's energies, which are often too deep. The rates depend strongly on those levels, so they're rougher than the peak. It's the total over all the ions that a collision gives, but leaves out excitation followed by autoionisation. Orbitals of like energies are listed together. Atoms beyond Ne have that basis uncontracted, and SBKJC core potentials, after Huo and Kim (Chem. Phys. Lett. 319, 576). Ionisation from those cores is left out.", "on_G₀W₀'s_levels": "The same sum, on ωB97X-D3(BJ)'s orbitals in that basis, with their binding energies from PySCF's G₀W₀ (density-fitted, by analytic continuation), and with no level moved. Each estimates a band of the photoelectron spectrum, without spin–orbit coupling, though beyond about 20 eV a real band often breaks up into satellites. Levels that DFT puts deeper than 40 eV only keep DFT's energies, and are marked so. A level's make-up is Löwdin's, in the free atoms' orbitals.", "dipole_and_polarisability": "ωB97M-V without its VV10 term, in PySCF, with all electrons in x2c-TZVPPall and diffuse functions. The polarisability is the electronic part alone, from the dipole in small static fields."}, "checks_against_measurements": ["On 13 measured peak cross sections of main-group molecules (etchants, CO2 and halides of Si, Ga, Ge and Sn), BEB on Hartree–Fock's levels is off by a mean of 1.54 Å² (20.6%), and it misses the limits that were set beforehand (20% in values, 50% in their differences, and 85% of those with the right sign). Its mean signed error is -9.8%, and its largest is 3.71 Å². Its differences between related molecules are 38% off, and 10 of the 11 that are clearly not zero have the right sign. On those 13, BEB on G₀W₀'s levels is off by 22.7%, and misses the limits too. On 7 more (alcohols, oxides of nitrogen and C2H2), which are too few to judge, the two are off by 12.5% and 20.6%, or 16.1% and 19.5% with a rough value for SiMe4.", "The rates, and the cross sections away from the peak, aren't checked.", "On 240 measured photoelectron bands up to 20 eV, of 50 small closed-shell molecules with no metal (matched in order), G₀W₀ is off by a mean of 0.24 eV (1.6%) and at most 1.0 eV, which passes the limit of 3% that was set beforehand. On 58 measured first bands of closed shells, many with heavy atoms, G₀W₀ is off by a mean of 0.15 eV (1.3%) and at most 0.5 eV, which passes the limit of 3% that was set beforehand. Radicals' aren't checked.", "On 16 measured polarisabilities (of hydrides, halides, three metallocenes and OsO4), ωB97M-V is off by a mean of 0.31 Å³ (3.6%), which passes the limit of 6% that was set beforehand, as do its trends. It had no case like this one, so this counts as unchecked."], "vertical_ionisation_energy_eV": {"ωB97M-V": 7.55, "PBE0-D3(BJ)": 7.38, "r²SCAN-D4": 7.35, "B2GP-PLYP-D3(BJ)": 7.55}, "Hartree–Fock_orbitals_[binding_eV,kinetic_eV,electrons]": [[8.9, 44.7, 2, "moved to the ionisation energy"], [10.8, 33.2, 2], [11.1, 24.6, 2], [12.4, 34.5, 2], [12.8, 34.1, 2], [13.3, 30.4, 4], [13.5, 31.3, 2], [14.4, 27.2, 4], [14.7, 24.1, 2], [15.0, 28.1, 2], [15.4, 26.9, 2], [15.9, 27.8, 4], [16.7, 28.8, 2], [17.8, 27.2, 2], [20.0, 36.1, 2], [22.0, 35.4, 2], [25.1, 34.9, 4], [26.0, 55.9, 2], [27.7, 117.0, 10], [28.6, 38.3, 2], [32.2, 45.3, 2], [97.1, 89.6, 6], [144.3, 59.7, 2], [305.4, 435.9, 12], [422.2, 601.9, 2]], "BEB_cross_section_Å²": {"8 eV": 0.0903, "10 eV": 0.512, "12 eV": 1.12, "15 eV": 3.03, "20 eV": 7.99, "30 eV": 15.2, "50 eV": 21.5, "70 eV": 22.9, "100 eV": 22.4, "200 eV": 18.0, "500 eV": 10.7, "1000 eV": 6.52}, "its_peak": {"eV": 76, "Å²": 23.0}, "BEB_rate_coefficient_for_Maxwellian_electrons_m³_per_s": {"kT = 2 eV": {"value": 7.4e-16, "with_the_methods'_highest_and_lowest_ionisation_energies": [7.4e-16, 8.1e-16]}, "kT = 3 eV": {"value": 4.9e-15, "with_the_methods'_highest_and_lowest_ionisation_energies": [4.9e-15, 5.2e-15]}, "kT = 5 eV": {"value": 3e-14, "with_the_methods'_highest_and_lowest_ionisation_energies": [3e-14, 3.1e-14]}, "kT = 10 eV": {"value": 1.5e-13, "with_the_methods'_highest_and_lowest_ionisation_energies": [1.5e-13, 1.6e-13]}}, "on_G₀W₀'s_levels": {"G₀W₀_levels_[binding_eV,kinetic_eV,electrons,make-up]": [[7.8, 45.4, 2, "69% N 2p"], [10.2, 37.0, 2, "35% H 1s, 26% N 2p"], [10.5, 23.2, 2, "58% H 1s, 27% In 5p"], [11.7, 35.0, 2, "51% C 2p, 36% H 1s"], [12.0, 34.7, 2, "74% C 2p, 24% H 1s"], [12.5, 31.9, 4, "55% C 2p, 34% H 1s"], [12.7, 31.9, 2, "48% C 2p, 32% H 1s"], [13.6, 27.8, 4, "60% C 2p, 38% H 1s"], [14.0, 27.6, 4, "54% C 2p, 33% H 1s"], [14.4, 25.6, 2, "37% C 2p, 31% H 1s"], [14.7, 28.2, 4, "63% C 2p, 24% H 1s"], [15.4, 29.7, 2, "58% C 2p, 21% H 1s"], [16.4, 28.4, 2, "58% C 2p, 20% H 1s"], [17.9, 36.4, 2, "37% C 2p, 26% H 1s"], [19.6, 36.4, 2, "30% C 2s, 28% H 1s"], [22.2, 35.9, 4, "48% C 2s, 33% H 1s"], [22.6, 63.8, 2, "25% C 2s, 25% In 4d"], [24.1, 118.5, 8, "97% In 4d"], [24.3, 96.3, 2, "72% In 4d"], [24.8, 38.2, 2, "59% C 2s, 21% H 1s"], [27.3, 45.5, 2, "35% N 2s, 34% C 2s"], [84.9, 89.9, 6, "100% In 4p", "DFT's"], [128.0, 60.5, 2, "99% In 4s", "DFT's"], [279.5, 435.5, 12, "99% C 1s", "DFT's"], [391.3, 601.4, 2, "100% N 1s", "DFT's"]], "BEB_cross_section_Å²": {"8 eV": 0.0307, "10 eV": 0.414, "12 eV": 1.22, "15 eV": 3.87, "20 eV": 9.61, "30 eV": 17.7, "50 eV": 24.3, "70 eV": 25.7, "100 eV": 24.9, "200 eV": 19.8, "500 eV": 11.7, "1000 eV": 7.13}, "its_peak": {"eV": 73, "Å²": 25.7}, "BEB_rate_coefficient_for_Maxwellian_electrons_m³_per_s": {"kT = 2 eV": 7.9e-16, "kT = 3 eV": 5.7e-15, "kT = 5 eV": 3.5e-14, "kT = 10 eV": 1.8e-13}, "agreement": "Its first level, at 7.83 eV, is 4% above ωB97M-V's vertical ionisation energy. Its peak is 12% above that on Hartree–Fock's levels, and its rate at kT = 3 eV is 16% above theirs."}, "in_ωB97M-V": {"dipole_moment_D": 0.57, "mean_polarisability_Å³": 18.3}, "atoms_in_ωB97X-D3(BJ)_Å": "In 0.000 0.000 0.000; H 1.304 0.635 -0.911; H -0.564 0.545 1.527; C -0.915 -1.190 -3.160; C -0.745 -2.183 -2.005; C 0.655 -2.806 -2.014; N -1.048 -1.560 -0.716; C -2.162 -2.120 0.050; C -3.509 -1.967 -0.669; C -1.917 -3.575 0.472; H -1.934 -0.775 -3.165; H -0.726 -1.667 -4.137; H -0.204 -0.353 -3.055; H -1.468 -3.000 -2.169; H 0.754 -3.542 -1.203; H 0.870 -3.308 -2.972; H 1.422 -2.027 -1.866; H -2.227 -1.526 0.978; H -3.696 -0.910 -0.914; H -3.534 -2.543 -1.609; H -4.337 -2.330 -0.038; H -2.737 -3.944 1.109; H -0.974 -3.659 1.035; H -1.851 -4.244 -0.402", "run_times": ["ωB97X-D3(BJ) relaxations of a neutral species, with its vibrations, and its single points in four functionals and with spin–orbit coupling, and its ions at that structure, its Hartree–Fock orbitals and its dipole in small fields, in PySCF (24 atoms): 1,243 s on 8 vCPUs (AMD EPYC).", "ωB97X-D3(BJ) single points of a neutral and its cation, with the neutral's Hartree–Fock orbitals and G0W0 levels, in PySCF (24 atoms): 202 s on 8 vCPUs (AMD EPYC)."]}